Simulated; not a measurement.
{"formula": "Ba4Sn3O10", "space_group": "I4/mmm", "property": "point defect", "of": {"defect": "interstitial H"}, "method": {"name": "HSE06 supercell at one k-point, with the atoms held where r²SCAN left them after a search in PBEsol, and corrected for its size", "program": "VASP 6.6.1, with our DFT code for the band gap and the permittivities, and pydefect 0.10.1 for the correction", "known_error": "Hydrogen's levels were 0.09 eV from measured ones on average in eight semiconductors, though in wide gaps it came out deep where a shallow state is also seen."}, "notes": ["Charges from +1 to −1 were calculated, in a supercell of 85 atoms whose images lie 9.3 Å apart. There, at one mean-value k-point, away from Γ, VASP relaxed eleven defect structures with PBEsol, and then, with r²SCAN, the best at each charge that the defect held. A relaxation stops, often at its first step in the second functional, once it is predicted to gain under 4 meV more in the first or 8 meV in the second, and that gain is counted. One that runs out of steps may have up to 50 meV left. The size correction (after Kumagai and Oba) uses a static permittivity of 14.9 to 18.6 by axis.", "Only its likeliest places were calculated, so a lower one may have been missed. Only the nearest neighbours are listed, so longer bonds may be left out.", "The remaining notes are on the crystal's structure and ground state.", "The gap of an oxide of Zn, Cd, In or tetravalent Sn in r²SCAN is often half the real one."], "caution": "Some of these results are doubtful; see the notes after them.", "values": {"host_band_gap_eV": 3.13, "stable_charges": [1, 0], "transition_levels": [{"charges": "+1/0", "above_valence_band_eV": 3.11, "below_conduction_band_eV": 0.01, "kind": "shallow donor"}]}, "structure": {"cell": {"a": 4.143, "c": 29.83}, "sites": [["Ba", "4e", 0, 0, 0.2969], ["Ba", "4e", 0, 0, 0.4313], ["Sn", "2a", 0, 0, 0], ["Sn", "4e", 0, 0, 0.1387], ["O", "4c", 0, 0.5, 0], ["O", "4e", 0, 0, 0.0692], ["O", "4e", 0, 0, 0.2078], ["O", "8g", 0, 0.5, 0.1379]], "relaxed_in": "r²SCAN", "starting_structure": "a calculated one from the Alexandria database"}, "ground_state": {"method": "r²SCAN", "program": "our DFT code", "energy_above_hull_meV_per_atom": 0, "magnetic_order": "none"}, "notes_on_the_results": {"notes": ["VASP then ran HSE06 on two of the defect's structures and on the perfect cell, with the atoms held. Those are the states that were stable in r²SCAN or might become so, and the hybrid hasn't tested any other charge. The valence-band top is the perfect cell's highest level, moved by r²SCAN's step from its k-point to the true top, and the gap of 3.1 eV is HSE06's by our DFT code. These values leave out spin–orbit coupling, which hardly changes the ground state's gap.", "As the Fermi level rises through the gap, the defect's charge goes from +1 to 0. (+1/0) is shallow: no deeper state of its electron was found, and a hydrogen-like model with a calculated band mass of 0.34 free-electron masses binds it by roughly 0.015 eV. No negative state was found to be stable in the gap.", "Counting from the valence-band top, the study from r²SCAN's energies, in the same gap, has (+1/0) shallow, about 0.015 eV from the conduction-band bottom by a hydrogen-like model.", "At a charge of +1, it has 1 O at 0.97 Å.", "In HSE06 some of the charge is in a band at a charge of 0, so that state is left out.", "These further numbers aren't settled. A state at a charge of 0 isn't counted, since some of the charge is in a band. If it is counted, then by HSE06's own states, at +1 and 0, (+1/0) lies 0.54 eV inside the conduction band. The energy of so spread an electron depends on the cell. At its one k-point, the perfect crystal's lowest empty level lies 0.75 eV above the conduction-band bottom, and the electron gains up to 0.10 eV by exchange with itself.", "A shallow level's depth isn't the hybrid's own, since the model takes its mass and permittivity from the study in r²SCAN. HSE06 often makes so wide a gap too narrow, by a few tenths of an eV or, in the widest, by over 2 eV, so levels may lie further from one edge or both than is given, and one just inside the true gap may be missed."]}, "run_times": {"this_property": ["Our DFT code, r²SCAN single point (17 atoms, 49 k-points): 8 s on 4 vCPUs (AMD EPYC).", "Our DFT code, HSE06 single point with band energies (17 atoms, 49 k-points, bands at 2 k-points): 71 s on 16 vCPUs (AMD EPYC).", "Our DFT code, r²SCAN single point with band energies (17 atoms, 81 k-points, bands at 4 k-points): 13 s on 4 vCPUs (AMD EPYC).", "Our DFT code, r²SCAN DFPT Γ-point phonons, permittivity and Born charges with their ground state (17 atoms, 81 k-points, further k-points of its own for the field's response): 46 s on 16 vCPUs (AMD EPYC).", "pydefect, finite-size charge corrections, 13 runs: 2 to 3 s each on 4 vCPUs (AMD EPYC), summing to 34 s.", "Its runs, timed or not, include those on the perfect crystal, and the semilocal search for the defect's structures."]}}